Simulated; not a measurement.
{"formula": "CeIBr3", "space_group": "C2/m", "property": "refractive index and optical absorption", "method": {"name": "r²SCAN+rVV10 by independent particles, moved to HSE06's gap, without excitons, local fields, phonons or spin–orbit coupling", "program": "dft", "known_error": "In our tests on 54 crystals with direct gaps over 1.2 eV, it missed the refractive index measured below the gap by 3% on average, while Abbe numbers were about a quarter too high, and absorption near the edge was often only half the measured."}, "notes": ["Local fields would lower the index and the absorption most for light polarised perpendicular to its layers. In our tests on four layered semiconductors, that index less the one within the layers was 0.2 to 0.6 too high, so a large birefringence may be half the real one, and a small one many times too small or of the wrong sign. If p, d or f levels of I form a band edge, spin–orbit coupling mixes them, which can brighten a weak or forbidden transition, though not one that parity forbids. r²SCAN+rVV10 misplaces the f levels of Ce, so the transitions from or to them are unreliable.", "The onsets share the error of HSE06's gap. In our three tests on gaps that end in an empty f level, HSE06 without spin–orbit coupling lay 0 to 1.1 eV above the measured optical gap.", "Coordinates of k are in the reciprocal axes of the conventional cell.", "The remaining notes are on the crystal's structure and ground state.", "r²SCAN leaves the 4f electron of trivalent Ce at the Fermi level, which can make an insulator a metal. A partly filled 4f shell has several states in r²SCAN, and a calculation can end in one that is up to 0.1 eV per atom above the lowest.", "With spin–orbit coupling a gap in r²SCAN+rVV10 is usually too narrow, so it needn't be nearer the real one than the gap without."], "caution": "Some of these results are doubtful; see the notes after them.", "structure": {"cell": {"a": 11.149, "b": 8.845, "c": 7.371, "beta": 94.44}, "sites": [["Ce", "4i", 0.1952, 0, 0.4444], ["I", "4i", 0.3355, 0, 0.1285], ["Br", "4i", 0.0534, 0, 0.7475], ["Br", "8j", 0.1344, 0.3091, 0.3473]], "relaxed_in": "r²SCAN+rVV10", "starting_structure": "a calculated one, made by putting other elements into a structure from the Materials Project or the Crystallography Open Database and relaxing it with the learned potential PET-OMat"}, "values": {"refractive_index_at_long_wavelengths": 2.38, "electronic_permittivity": 5.68, "refractive_index_at_589_nm": 2.63, "refractive_index_at_589_nm_by_polarisation": {"at 27° from a": 2.33, "along b": 2.25, "at 23° from c": 3.23}, "birefringence_at_long_wavelengths": 0.217, "birefringence_at_589_nm": 0.979, "abbe_number": null, "onset_of_direct_absorption_at_1_per_μm_eV": 1.66, "onset_above_band_gap_eV": 0.01, "onset_of_direct_absorption_at_10_per_μm_eV": 1.74, "direct_absorption_at_589_nm_per_μm": 30, "efficiency_of_an_ideal_solar_cell_0.5_μm_thick_by_direct_absorption_percent": 29.3}, "ground_state": {"method": "r²SCAN+rVV10", "program": "dft", "energy_above_hull_meV_per_atom": 123, "magnetic_order": "none"}, "notes_on_the_results": {"notes": ["Every transition is moved up by 0.79 eV, which makes the least direct gap 1.65 eV, as in HSE06. That is also its band gap, to within 0.02 eV.", "The transition across r²SCAN+rVV10's least direct gap, at a point near k = (0.2, 0, 0.25), is forbidden or nearly so: its Kane energy 2|p|²/m is under 0.01 eV. No transition at that point up to 3.0 eV higher has a mean Kane energy of 1 eV. But absorption is strong just above that gap, so the transition across the least direct gap doesn't describe the edge.", "The polarisations' onsets lie close together: their spread, from where one reaches 1 per μm to where all do, is 0.04 eV.", "Up to 9 eV, the mean ε₂, smoothed by 0.1 eV, has peaks of 6.6 at 2.1 eV, 2.5 at 5.1 eV and 6.0 at 7.9 eV.", "Light of 589 nm lies above the direct gap, so the index there is the real part of a complex one, which we haven't tested and which can change fast with the wavelength. The mean index doesn't rise from 656 nm to 486, where it is 2.98 and 2.13, so it has no Abbe number.", "Sunlight (AM1.5G) offers 24.3 mA/cm² above the band gap of 1.64 eV, of which a film 500 nm thick on a mirror, with no reflection at its front, absorbs 23.7. With only the radiative loss of a perfect absorber with that gap, a film's efficiency would be 29.3%.", "Spin–orbit coupling, which is left out, narrows the least direct gap by 0.28 eV, and may move the onsets by as much.", "The remaining notes are on the crystal's structure and ground state.", "At its size, the gap in r²SCAN+rVV10 is typically 20 to 40% too narrow, by our tests, and can be under half the real one.", "Its Ce comes out tetravalent, with no moment, which is doubtful in a compound without N, O, F or Cl: in our tests Ce was trivalent in all 30 such compounds that had a gap and a measured structure, though most of their formulas ask for that. So the real crystal, if it exists, may have moments on Ce, and then a narrower gap or none, whatever the method's usual error."]}, "run_times": {"this_property": ["HSE06 single point with band energies (10 atoms, 45 k-points, bands at 7 k-points): 5.3 min on 16 vCPUs (Intel Xeon).", "r²SCAN+rVV10 single point with independent-particle optics (10 atoms, 96 k-points, 48-point k-mesh for the optics, 136 bands, k·p interpolation between the k-points): 2.0 min on 4 vCPUs (Intel Xeon).", "r²SCAN+rVV10 single point with independent-particle optics (10 atoms, 96 k-points, 1 k-point for the optics, 42 empty bands): 2.0 min on 4 vCPUs (Intel Xeon).", "Together these used 1.7 vCPU-hours."]}}